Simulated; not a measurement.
{"fragment": "SiH3Cl", "formula": "SiH3Cl", "face": "hexagonal MoSi₂(10-11)", "about": "Part of a network of reactions for the thermal atomic layer deposition of MoSi2 on itself. The slab was cut from the crystal at rev-vdW-DF2's lattice (a = 4.612, c = 6.600 Å), and is 6.8 Å thick, with its lowest 45% of atoms held and Si outermost. In rev-vdW-DF2 it had the lowest surface energy, by only 0.7%, of 24 endings of 6 low-index faces that aren't polar, each in its smallest cell, at chemical potentials midway between those of the film's equilibria with its two neighbouring solids. In rev-vdW-DF2's tests of this slab with Cl, CO and an adatom, a finer k-mesh than the energies' moved an energy of adsorption by up to 0.02 eV (1.5%), a wider cell (where the site was the same) by 0.02 eV (1.3%), and more held layers by 0.03 eV (2.0%), where the percentages are of those energies' mean size. The solid MoSi2 of a cycle's reactions is the usual form, against which this one's static energy is +0.028 eV an atom in rev-vdW-DF2. The film is taken to be this form of the crystal, though it may grow in another, or be amorphous.", "method": "Plane-wave PAW DFT. rev-vdW-DF2 made the structures and vibrations, from starts that learned potentials proposed, and r²SCAN+rVV10, optB88-vdW and RPBE are single points on those structures. optB88-vdW is close kin to rev-vdW-DF2, so their agreement shows little, and RPBE has no dispersion, so it binds large fragments too weakly. A star marks what is adsorbed. Each fragment is alone in its cell on a clean face, where a film that grows is crowded and rough. Energies are electronic, with no zero-point energy unless they say so. The slab is Mo18Si42, with its lowest 27 atoms held, in a cell of 1.07 nm² by 25 Å, with a dipole correction. Its k-mesh is 2×2 shifted for structures and 3×3 for energies, which are extrapolated from a Gaussian smearing of 0.2 eV. Each energy had a search for lower electronic states. rev-vdW-DF2's also tested for a magnet, and the other methods have spin only where it found one. Free molecules and solids were relaxed in rev-vdW-DF2 too, in cells and meshes of their own, and each method has one cutoff for them and the slab. Atoms count as bonded within 1.22 times the sum of their covalent radii plus 0.1 Å, and hollows of different stacking aren't told apart. Wavenumbers are with the slab held still, so by the reduced mass the stretch of a bond to one of its atoms is too low, by up to about half where that atom is much the lighter.", "search": "The learned potential PET-MAD relaxed 40 starts, which were made by bringing the free molecule down onto the face, so a form that lies behind a barrier isn't among them. It then tried 16 changes to the lowest. Another learned potential relaxed 96 more starts. DFT relaxed 5 of the proposed structures.", "known_errors": ["Against 9 binding energies of H, O and small molecules on Ru, Rh and Ir, derived from measurements, the mean absolute error was 0.33 eV (29% of the mean size) in rev-vdW-DF2, 0.49 (43%) in r²SCAN+rVV10, 0.33 (29%) in optB88-vdW and 0.29 (25%) in RPBE. In rev-vdW-DF2, all of them were too strong. RPBE's error is mostly that of NH₃ and two alkanes, which it binds too weakly or not at all. In rev-vdW-DF2, 7 differences between them of over 0.2 eV (0.61 on average) were 25% off, and 100% had the right sign. So rev-vdW-DF2 missed our pass mark (0.2 eV and 25%, with differences under 50% off and 85% right in sign). Trends between faces are barely tested. No measured case had a halogen, a precursor or a large ligand, or was on Mo or a compound.", "A random 75 early fragments were searched again, about three times as hard and from another seed. In rev-vdW-DF2 that found a state over 0.1 eV lower (3% of a mean formation energy) in 6 of them, by at most 0.8 eV. The larger ones among them had had about 50 to 65 starts on PET-MAD, where later ones have 112."], "adsorption_energy_eV": {"reaction": "SiH3Cl(g) → SiH3Cl*", "rev-vdW-DF2": -0.35, "r²SCAN+rVV10": -0.34, "optB88-vdW": -0.41, "RPBE": 0.15, "range": "0.56 eV, 179% of their mean size (0.07 eV without RPBE)", "signs": "differ, but only by RPBE's"}, "formation_energy_eV": {"reaction": "SiH4(g) + HCl(g) → SiH3Cl* + H2(g)", "rev-vdW-DF2": -1.1, "r²SCAN+rVV10": -1.13, "optB88-vdW": -1.2, "RPBE": -0.53, "range": "0.67 eV, 68% of their mean size (0.10 eV without RPBE)", "signs": "agree"}, "desorption": {"about": "Whole, by detailed balance with an ideal gas, assuming that every collision sticks with no barrier, on 15 sites a nm². It may react sooner. The adsorbate's atoms vibrate harmonically on a rigid slab, with imaginary modes and those under 50 cm⁻¹ raised to that, which understates the entropy of what is loosely bound.", "°C": [200, 300, 400], "rev-vdW-DF2_zero_point_change_on_adsorbing_eV": 0.02, "free_energy_of_adsorption_at_10_Pa_eV": {"rev-vdW-DF2": [0.73, 0.94, 1.14], "r²SCAN+rVV10": [0.74, 0.94, 1.15], "optB88-vdW": [0.66, 0.87, 1.08]}, "log10_rate_constant_per_s": {"rev-vdW-DF2": [11.8, 12.2, 12.5], "r²SCAN+rVV10": [11.8, 12.3, 12.5], "optB88-vdW": [11.1, 11.6, 12.0], "range": [0.7, 0.7, 0.5]}, "unbound_at_this_structure_or_too_weakly_bound_for_a_rate_in": ["RPBE"]}, "in_rev-vdW-DF2": {"bonded": "no bond to the slab", "bonds_to_the_slab_Å": "none, and the nearest contact is 3.30 Å", "own_bonds_Å": {"Si1–H2": 1.49, "Si1–H3": 1.49, "Si1–H4": 1.49, "Si1–Cl5": 2.08}, "bader_charge_e": -0.02, "bader_charges_e": {"Si1": 2.68, "H2": -0.64, "H3": -0.65, "H4": -0.65, "Cl5": -0.76}, "work_function_eV": {"clean": 5.07, "with_it": 4.83}, "largest_move_of_a_slab_atom_Å": 0.01, "wavenumbers_cm-1": "27 31 40 52 74 131 500 625 635 898 909 919 2168 2191 2200", "poses_and_their_eV_above_it_on_the_structures_mesh": [["no bond to the slab", 0.0], ["no bond to the slab", 0.02]], "structure_Å": "Si1 0.00 0.00 3.09; H2 0.03 -0.44 4.50; H3 -0.22 -1.15 2.17; H4 -1.01 1.07 2.87; Cl5 1.88 0.79 2.66"}, "run_times": ["a search for a fragment's poses with the learned potential PET-MAD (65 atoms): 155 s on 16 vCPUs (AMD EPYC).", "relaxations with a learned potential, and not DFT (65 atoms): 12 s on one shared H100.", "rev-vdW-DF2 relaxation of a slab, 6 runs (60 to 65 atoms): 35 to 218 s each on 16 vCPUs (AMD EPYC, Intel Xeon).", "rev-vdW-DF2 single point on a slab, with a search for lower electronic states, 3 runs (60 to 65 atoms): 21 to 318 s each on 16 vCPUs (AMD EPYC, Intel Xeon).", "r²SCAN+rVV10 single point on a slab, with a search for lower electronic states, 2 runs (60 to 65 atoms): 77 to 94 s each on 16 vCPUs (AMD EPYC, Intel Xeon).", "optB88-vdW single point on a slab, with a search for lower electronic states, 2 runs (60 to 65 atoms): 32 to 38 s each on 16 vCPUs (AMD EPYC, Intel Xeon).", "RPBE single point on a slab, with a search for lower electronic states, 2 runs (60 to 65 atoms): 33 to 39 s each on 16 vCPUs (Intel Xeon).", "rev-vdW-DF2 force constants of an adsorbate by finite differences in the DFT code (65 atoms): 319 s on 16 vCPUs (AMD EPYC)."]}